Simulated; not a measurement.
{"material": "Im-3m Mo(100) on Pm-3n Nb₃Ge(100)", "family": "joints between two conductors", "design": {"substrate": "Nb3Ge", "film": "Mo", "fit": 1}, "method": "One abrupt interface between two stoichiometric slabs in vacuum, at 0 K, with the film strained to the substrate. Indices are on the axes of each space group's standard setting. Each crystal was relaxed beforehand in r²SCAN+rVV10 in VASP. The learned potential PET-MAD ranked its faces and endings, and with D3 chose the arrangement, and but for magnetic metals and some other magnets set the film's thinning and inner displacements and each slab's far face, which DFT holds as they are. r²SCAN+rVV10 in our DFT code (PAW, 480 eV, dipole correction) relaxed up to 6 Å on each side of the interface, and the same atoms of each slab alone, for up to three pairs of endings. The values are those of the pair with the highest work of separation less the cost of its two cuts, which is the potential's less what the bare slabs gain in DFT.", "check_against_measurements": {"summary": "The works were compared with published values for 30 pairs. The 6 pairs of solid elements, whose values rest on estimated surface energies, were 0.27 J/m² off (root mean square), but the 24 of a metal on a carbide, nitride or boride, mostly measured as liquid drops and then raised by 28% (the median by which the solid metals' calculated surface energies exceed their liquids' measured surface tensions), were 1.3 J/m² too high on average, and their differences hardly beat predicting none (1.15 against 1.26 J/m²). The work functions of 41 faces, nearly all of elements, were 0.31 eV off, and 0.11 eV too low on average. Works between other compounds, and the distance, are unchecked. About a fifth of the library was added after this comparison: most of its magnets, ordered alloys and semimetals, every crystal of over 24 atoms, and those with Pr, Nd or a noble gas.", "properties": {"work of separation": {"bar": "missed, with an error in a change of 1.18 J/m², against a bar of 0.45 and 1.44 for predicting no change", "least_change_taken_as_resolved": "1.45 J/m²"}, "contact potential": {"bar": "missed, with an error in a change of 0.41 eV, against a bar of 0.30 and 0.82 for predicting no change", "least_change_taken_as_resolved": "0.45 eV"}}}, "warnings": ["Nothing tests how far the two crystals would react in time, or whether this interface could be grown. Other faces, endings or oxygen contents can give very different values."], "caution": "Some of these results are doubtful; see the notes after them.", "substrate": {"formula": "Nb3Ge", "space_group": "Pm-3n", "lattice_lengths_A": [5.134, 5.134, 5.134], "face": "(100)", "cells_in_the_ending": 1, "outer_planes_before_relaxing": "Nb, Nb₂Ge at 1.3 Å, Nb at 2.6 Å", "on_the_relaxed_bare_face": "each element's outermost atom lies at a depth of 0.0 Å for Nb and 1.2 Å for Ge", "bare_work_function_eV": 3.67}, "film": {"formula": "Mo", "space_group": "Im-3m", "lattice_lengths_A": [3.149, 3.149, 3.149], "face": "(100)", "cells_in_the_ending": 1, "outer_planes_before_relaxing": "Mo, Mo at 1.6 Å", "note": "The lattice lengths are the unstrained crystal's, and the bare levels the strained film's.", "bare_work_function_eV": 3.89}, "fit": "5 cells of Mo(100) on 2 of Nb₃Ge(100), with [012] along [011], in 52.7 Å² and 80 atoms; the film is strained by +3.1% and +3.1% in the plane and −1.9% along its normal", "values": {"work_of_separation_J_per_m2": 4.98, "shortest_distance_across_A": 2.71, "contact_potential_eV": 0.21}, "standard_errors": {}, "definitions": {"work_of_separation_J_per_m2": "The energy to part the interface into two relaxed slabs, with the film still strained.", "shortest_distance_across_A": "The shortest distance between an atom of the substrate and one of the film.", "contact_potential_eV": "The film's work function less the substrate's, on the bare faces that join."}, "search": ["the learned potential PET-MAD, with D3's dispersion, relaxed 32 placings of 2 pairs of endings, and has a work of separation of 5.12 J/m² for this one", "Nb₃Ge ends, before relaxing and in one cell of its face, in Nb, Nb₂Ge at 1.3 Å, Nb at 2.6 Å"], "other_endings": ["in the same DFT with Nb₃Ge ending in Nb₂Ge, Nb at 1.3 Å, Nb₂Ge at 2.6 Å, which ranks 0.76 J/m² behind: contact potential −0.16 eV and work of separation 4.22 J/m², with a bare work function of 4.04 eV for Nb₃Ge and Mo–Nb nearest across (its joined cell's furthest atom, of Nb, moved 0.70 Å)"], "bonding": "shortest distance across 2.71 Å (Mo–Nb, the film's atom first); contacts within 1.17 times their covalent radii and 0.7 Å of both atoms' shortest: Mo–Nb 43.6 per nm² at 2.71–3.30 Å, Mo–Ge 11.4 per nm² at 2.74–2.99 Å", "structure": {"cell_A": [[5.134, 5.134, 0.0], [-5.134, 5.134, 0.0], [0.0, 0.0, 38.4]], "symbols": "Nb Nb Ge Nb Nb Nb Ge Nb Nb Nb Ge Nb Nb Nb Ge Nb Nb Nb Ge Nb Nb Nb Ge Nb Nb Nb Ge Nb Nb Nb Ge Nb Nb Nb Ge Nb Nb Nb Ge Nb Mo Mo Mo Mo Mo Mo Mo Mo Mo Mo Mo Mo Mo Mo Mo Mo Mo Mo Mo Mo Mo Mo Mo Mo Mo Mo Mo Mo Mo Mo Mo Mo Mo Mo Mo Mo Mo Mo Mo Mo", "substrate_atoms": 40, "positions_from_the_learned_potential_A": [[-3.9, 5.13, 7.52], [-1.23, 5.14, 7.52], [2.57, 2.57, 7.5], [0.0, 2.57, 8.5], [-2.57, 6.41, 9.94], [2.57, 3.85, 9.94], [0.0, 10.27, 10.0], [-0.0, 2.57, 11.19], [-3.85, 5.13, 12.49], [-1.28, 5.13, 12.49], [2.57, 2.57, 12.49], [-0.04, 2.59, 13.89], [-2.69, 6.37, 14.83], [2.59, 3.74, 15.05], [-0.0, 0.02, 14.82], [0.45, 1.95, 16.82], [-3.57, 5.06, 18.62], [-1.35, 6.38, 17.04], [2.47, 2.96, 18.76], [-0.55, 3.93, 18.72], [1.24, 5.13, 7.52], [3.9, 5.14, 7.52], [-2.56, 2.57, 7.5], [0.0, 7.7, 8.5], [2.57, 6.41, 9.94], [-2.57, 3.85, 9.94], [0.0, 5.13, 10.0], [-0.0, 7.7, 11.19], [1.28, 5.13, 12.49], [3.85, 5.13, 12.49], [2.57, 7.7, 12.49], [0.04, 7.7, 13.95], [2.74, 6.39, 15.15], [-2.59, 3.87, 15.1], [-0.03, 5.13, 14.93], [-0.51, 9.09, 17.07], [1.37, 5.03, 17.21], [3.58, 5.92, 18.74], [-2.7, 2.77, 17.44], [0.42, 7.02, 18.88], [-3.64, 4.98, 30.9], [0.46, 1.9, 29.62], [-3.64, 4.98, 27.99], [0.46, 1.9, 26.49], [-3.64, 4.98, 24.91], [0.47, 1.89, 23.4], [-3.64, 4.98, 21.81], [0.45, 1.89, 20.29], [-0.56, 3.96, 30.9], [-1.59, 6.01, 29.62], [-0.56, 3.96, 27.99], [-1.59, 6.01, 26.49], [-0.56, 3.95, 24.92], [-1.58, 6.0, 23.4], [-0.57, 3.94, 21.84], [-1.63, 5.99, 20.32], [0.47, 7.04, 30.9], [-0.56, 9.09, 29.62], [0.46, 7.04, 27.99], [-0.56, 9.09, 26.49], [0.46, 7.03, 24.93], [-0.57, 9.09, 23.41], [0.46, 7.04, 21.89], [-0.52, 9.09, 20.34], [3.55, 6.01, 30.9], [-2.62, 2.93, 29.62], [3.54, 6.01, 27.99], [-2.62, 2.93, 26.49], [3.55, 6.0, 24.92], [-2.62, 2.93, 23.4], [3.55, 6.0, 21.85], [-2.59, 2.93, 20.3], [2.52, 2.93, 30.9], [1.49, 4.98, 29.62], [2.52, 2.93, 27.99], [1.49, 4.98, 26.49], [2.52, 2.92, 24.91], [1.49, 4.98, 23.41], [2.51, 2.92, 21.79], [1.5, 4.96, 20.37]], "relaxed_positions_A": [[-3.9, 5.13, 7.52], [-1.23, 5.14, 7.52], [2.57, 2.57, 7.5], [0.0, 2.57, 8.5], [-2.57, 6.41, 9.94], [2.57, 3.85, 9.94], [0.0, 10.27, 10.0], [-0.0, 2.57, 11.19], [-3.85, 5.13, 12.49], [-1.28, 5.13, 12.49], [2.57, 2.57, 12.49], [-0.02, 2.57, 13.93], [-2.67, 6.36, 14.85], [2.58, 3.74, 15.04], [0.0, 0.02, 14.84], [0.39, 1.94, 16.86], [-3.58, 5.1, 18.61], [-1.34, 6.38, 17.12], [2.46, 2.96, 18.82], [-0.55, 3.95, 18.77], [1.24, 5.13, 7.52], [3.9, 5.14, 7.52], [-2.56, 2.57, 7.5], [0.0, 7.7, 8.5], [2.57, 6.41, 9.94], [-2.57, 3.85, 9.94], [0.0, 5.13, 10.0], [-0.0, 7.7, 11.19], [1.28, 5.13, 12.49], [3.85, 5.13, 12.49], [2.57, 7.7, 12.49], [0.05, 7.71, 14.0], [2.73, 6.38, 15.14], [-2.59, 3.84, 15.09], [-0.02, 5.15, 14.91], [-0.58, 9.1, 17.08], [1.3, 4.99, 17.23], [3.55, 5.91, 18.76], [-2.65, 2.79, 17.46], [0.41, 7.05, 18.88], [-3.63, 4.98, 30.93], [0.47, 1.9, 29.65], [-3.64, 4.98, 28.02], [0.47, 1.9, 26.52], [-3.64, 4.98, 24.93], [0.47, 1.9, 23.43], [-3.65, 4.97, 21.84], [0.43, 1.89, 20.34], [-0.55, 3.96, 30.93], [-1.58, 6.01, 29.65], [-0.56, 3.96, 28.02], [-1.59, 6.01, 26.52], [-0.56, 3.96, 24.94], [-1.58, 6.0, 23.44], [-0.58, 3.95, 21.87], [-1.63, 5.99, 20.36], [0.48, 7.04, 30.93], [-0.56, 9.09, 29.65], [0.47, 7.04, 28.02], [-0.56, 9.09, 26.52], [0.47, 7.03, 24.94], [-0.56, 9.09, 23.45], [0.48, 7.03, 21.9], [-0.53, 9.1, 20.39], [3.56, 6.01, 30.93], [-2.61, 2.93, 29.65], [3.55, 6.01, 28.02], [-2.61, 2.93, 26.52], [3.55, 6.0, 24.94], [-2.61, 2.93, 23.42], [3.56, 6.0, 21.87], [-2.6, 2.93, 20.31], [2.53, 2.93, 30.93], [1.5, 4.98, 29.65], [2.52, 2.93, 28.02], [1.49, 4.98, 26.52], [2.52, 2.93, 24.93], [1.49, 4.98, 23.45], [2.52, 2.92, 21.82], [1.49, 4.98, 20.4]], "largest_force_eV_per_A": 0.05}, "notes_on_the_results": {"warnings": ["The joined cell has rearranged, moving an atom of Nb in Nb₃Ge by 1.7 Å, and another search could end elsewhere."]}, "run_times": ["structure search with the learned potential PET-MAD and D3 (80 atoms): 144 s on 16 vCPUs (Intel Xeon).", "r²SCAN+rVV10 relaxation of a slab in our DFT code, 5 runs (40 to 80 atoms): 31 to 205 s each on 16 vCPUs (AMD EPYC).", "r²SCAN+rVV10 single point of a slab in our DFT code, 5 runs (40 to 80 atoms): 42 to 211 s each on 16 vCPUs (AMD EPYC)."]}